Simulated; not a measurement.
{"formula": "SrInGa2", "space_group": "Pnma", "property": "electric field gradients and quadrupole couplings", "method": {"name": "r²SCAN", "program": "dft", "known_error": "In our tests on 74 crystals, 83 quadrupole couplings of various elements lay typically 10% from the measured ones, and within 25% four times in five, though small ones can be far off."}, "notes": ["The gradients are for atoms at rest. Vzz is the tensor's principal value of largest size. A coupling is the size of eQVzz/h, for the isotope's tabulated quadrupole moment Q (Stone, IAEA, INDC(NDS)-0833, 2021). A site's number counts its element's sites in the structure's order.", "Spin–orbit coupling is left out, which can move the gradients at and beside In. In our tests it moved some heavy elements' by next to nothing, and Bi's in Bi₂Se₃ by over half."], "caution": "Some of these results are doubtful; see the notes after them.", "structure": {"cell": {"a": 7.63, "b": 4.444, "c": 11.775}, "sites": [["Sr", "4c", 0.1363, 0.25, 0.1371], ["In", "4c", 0.1568, 0.25, 0.4407], ["Ga", "4c", 0.0304, 0.25, 0.6618], ["Ga", "4c", 0.1866, 0.25, 0.849]], "relaxed_in": "r²SCAN", "starting_structure": "a calculated one from the Alexandria database"}, "values": {"sites": {"Sr": {"Vzz_1e21_V_per_m2": -0.25, "asymmetry": 0.14, "isotope": "87Sr", "quadrupole_coupling_size_MHz": 1.82, "highest_NQR_line_MHz": 0.303}, "In": {"Vzz_1e21_V_per_m2": 4.49, "asymmetry": 0.91, "isotope": "115In", "quadrupole_coupling_size_MHz": 83.7, "highest_NQR_line_MHz": 13.0}, "Ga1": {"Vzz_1e21_V_per_m2": 4.07, "asymmetry": 0.32, "Vzz_axis": "along b", "isotope": "69Ga", "quadrupole_coupling_size_MHz": 16.8, "highest_NQR_line_MHz": 8.57}, "Ga2": {"Vzz_1e21_V_per_m2": -3.0, "asymmetry": 0.75, "Vzz_axis": "at 43° to its shortest bond (to Ga)", "isotope": "69Ga", "quadrupole_coupling_size_MHz": 12.4, "highest_NQR_line_MHz": 6.76}}}, "ground_state": {"method": "r²SCAN", "program": "dft", "energy_above_hull_meV_per_atom": 30, "magnetic_order": "none"}, "notes_on_the_results": {"notes": ["By Löwdin's projections, Ga1's p orbital along the axis of Vzz holds 0.71 electrons, and the two across it 0.75 each on average; Ga2's p orbital along the axis of Vzz holds 0.83 electrons, and the two across it 0.73 each on average. These counts move charge from anions to cations, so they compare only between sites with like neighbours, and to about 0.03 electron. In our tests an imbalance of under 0.2 electron followed the gradient poorly.", "At Sr and In, a coarser mesh of k-points may change the gradient by up to a quarter, or by 0.04 × 10²¹ V/m² where it is small.", "Where the asymmetry is near 1, Vzz's sign and axis say little."]}, "run_times": {"this_property": ["r²SCAN single point with electric field gradients, 2 runs (16 atoms): 13 s (480 k-points) and 15 s (240 k-points) on 16 vCPUs.", "r²SCAN single point (16 atoms, 240 k-points): 13 s on 16 vCPUs (AMD EPYC).", "Together these used 11 vCPU-minutes."]}}